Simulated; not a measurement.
{"fragment": "CH3C(CH2)NCHCHNC(CH3)CH3", "formula": "C8H13N2", "face": "NiAl(100)", "about": "Part of a network of reactions for the thermal atomic layer deposition of NiAl on itself. The slab was cut from the crystal at rev-vdW-DF2's lattice (a = 2.881 Å), and is 8.6 Å thick, with its lowest 57% of atoms held and Al outermost. In rev-vdW-DF2 its surface energy is 26% above that of the lowest face that was tried, (110), at chemical potentials midway between those of the film's equilibria with its two neighbouring solids. In rev-vdW-DF2's tests of this slab with Cl, CO and an adatom, a finer k-mesh than the energies' moved an energy of adsorption by up to 0.02 eV (1.4%), a wider cell (where the site was the same) by 0.007 eV (0.4%), and more held layers by 0.03 eV (1.9%), where the percentages are of those energies' mean size.", "method": "Plane-wave PAW DFT. rev-vdW-DF2 made the structures and vibrations, from starts that learned potentials proposed, and r²SCAN+rVV10, optB88-vdW and RPBE are single points on those structures. optB88-vdW is close kin to rev-vdW-DF2, so their agreement shows little, and RPBE has no dispersion, so it binds large fragments too weakly. A star marks what is adsorbed. Each fragment is alone in its cell on a clean face, where a film that grows is crowded and rough. Energies are electronic, with no zero-point energy unless they say so. The slab is Al72Ni54, with its lowest 72 atoms held, in a cell of 1.49 nm² by 27.5 Å, with a dipole correction. Its k-mesh is 2×2 shifted for structures and 3×3 shifted for energies, which are extrapolated from a Gaussian smearing of 0.2 eV. Each energy had a search for lower electronic states. rev-vdW-DF2's also tested for a magnet, and the other methods have spin only where it found one. Free molecules and solids were relaxed in rev-vdW-DF2 too, in cells and meshes of their own, and each method has one cutoff for them and the slab. Atoms count as bonded within 1.22 times the sum of their covalent radii plus 0.1 Å, and hollows of different stacking aren't told apart. Wavenumbers are with the slab held still, so by the reduced mass the stretch of a bond to one of its atoms is too low, by up to about half where that atom is much the lighter.", "search": "The learned potential PET-MAD relaxed 112 starts, which were made by docking it at random sites. It then tried 96 changes to the lowest. Another learned potential relaxed 144 more starts. DFT relaxed 4 of the proposed structures.", "known_errors": ["Against 9 binding energies of H, O and small molecules on Ru, Rh and Ir, derived from measurements, the mean absolute error was 0.33 eV (29% of the mean size) in rev-vdW-DF2, 0.49 (43%) in r²SCAN+rVV10, 0.33 (29%) in optB88-vdW and 0.29 (25%) in RPBE. In rev-vdW-DF2, all of them were too strong. RPBE's error is mostly that of NH₃ and two alkanes, which it binds too weakly or not at all. In rev-vdW-DF2, 7 differences between them of over 0.2 eV (0.61 on average) were 25% off, and 100% had the right sign. So rev-vdW-DF2 missed our pass mark (0.2 eV and 25%, with differences under 50% off and 85% right in sign). Trends between faces are barely tested. No measured case had a halogen, a precursor or a large ligand, or was on Mo or a compound.", "A random 75 early fragments were searched again, about three times as hard and from another seed. In rev-vdW-DF2 that found a state over 0.1 eV lower (3% of a mean formation energy) in 6 of them, by at most 0.8 eV. The larger ones among them had had about 50 to 65 starts on PET-MAD, where later ones have 112."], "first_starts_that_became_something_else_on_PET-MAD": {"cyclo[C(CH3)2CH(NC(CH2)(CH3))CHN]*": 1, "CH3C(CH2)NCHCNC(CH3)CH3* + H*": 1, "cyclo[C(CH3)CH2CH(NC(CH3)2)CHN]*": 1}, "formation_energy_eV": {"reaction": "8 CH4(g) + 2 NH3(g) → CH3C(CH2)NCHCHNC(CH3)CH3* + 12.5 H2(g)", "rev-vdW-DF2": 4.88, "r²SCAN+rVV10": 5.82, "optB88-vdW": 4.55, "RPBE": 8.41, "range": "3.86 eV, 65% of their mean size (1.27 eV without RPBE)", "signs": "agree"}, "in_rev-vdW-DF2": {"bonded": "C to 1 Al (×3); N to 2 Al (×2)", "bonds_to_the_slab_Å": {"C1–Al(s)": [2.02], "C4–Al(s)": [2.11], "N9–Al(s)": [1.97, 2.04], "N14–Al(s)": [1.95, 2.15], "C15–Al(s)": [2.11]}, "own_bonds_Å": {"C1–C4": 1.53, "C4–C5": 1.53, "C4–N9": 1.55, "N9–C10": 1.43, "C10–C12": 1.35, "C12–N14": 1.42, "N14–C15": 1.53, "C15–C16": 1.53, "C15–C20": 1.53}, "bader_charge_e": -3.78, "bader_charges_e": {"C1": -0.64, "C4": -0.3, "C5": 0.02, "N9": -1.5, "C10": 0.27, "C12": 0.28, "N14": -1.48, "C15": -0.29, "C16": 0.01, "C20": 0.01}, "work_function_eV": {"clean": 4.24, "with_it": 3.84}, "largest_move_of_a_slab_atom_Å": 0.31, "poses_and_their_eV_above_it_on_the_structures_mesh": [["C to 1 Al (×3); N to 2 Al (×2)", 0.0], ["C to 1 Al (×3); N to 2 Al (×2)", 0.17], ["C to 1 Al (×3); N to 1 Al (×2)", 0.25]], "structure_Å": "C1 0.00 0.00 1.99; H2 0.90 0.07 2.63; H3 -0.79 0.59 2.48; C4 -0.47 -1.45 1.80; C5 -1.18 -2.03 3.02; H6 -0.56 -1.98 3.94; H7 -2.10 -1.47 3.21; H8 -1.46 -3.09 2.87; N9 0.75 -2.32 1.42; C10 1.46 -2.91 2.51; H11 1.85 -2.25 3.30; C12 1.67 -4.24 2.55; H13 2.24 -4.68 3.38; N14 1.19 -5.09 1.51; C15 0.55 -6.41 1.95; C16 -0.72 -6.13 2.74; H17 -1.47 -5.53 2.17; H18 -0.51 -5.55 3.66; H19 -1.23 -7.07 3.03; C20 1.50 -7.21 2.85; H21 2.49 -7.35 2.38; H22 1.65 -6.72 3.83; H23 1.09 -8.21 3.04; Al(s) 0.23 0.70 0.11; Al(s) -1.69 -1.43 0.09; Al(s) 2.01 -1.56 0.00; Al(s) 0.27 -3.73 0.13; Al(s) 2.29 -5.47 -0.05; Al(s) 0.21 -7.42 0.12"}, "run_times": ["a search for a fragment's poses with the learned potential PET-MAD (149 atoms): 2,140 s on 16 vCPUs (Intel Xeon).", "relaxations with a learned potential, and not DFT (149 atoms): 22 s on one shared H100.", "rev-vdW-DF2 relaxation of a slab, 5 runs (126 to 149 atoms): 69 to 521 s each on 16 vCPUs (AMD EPYC, Intel Xeon).", "rev-vdW-DF2 single point on a slab, with a search for lower electronic states, 3 runs (126 to 149 atoms): 41 to 2,156 s each on 16 vCPUs (AMD EPYC, Intel Xeon).", "r²SCAN+rVV10 single point on a slab, with a search for lower electronic states, 2 runs (126 to 149 atoms): 300 to 311 s each on 16 vCPUs (AMD EPYC, Intel Xeon).", "optB88-vdW single point on a slab, with a search for lower electronic states, 2 runs (126 to 149 atoms): 103 to 259 s each on 16 vCPUs (AMD EPYC, Intel Xeon).", "RPBE single point on a slab, with a search for lower electronic states, 2 runs (126 to 149 atoms): 115 to 196 s each on 16 vCPUs (Intel Xeon).", "rev-vdW-DF2 force constants of an adsorbate by finite differences in the DFT code, 4 runs (149 atoms): 909 to 1,655 s each on 16 vCPUs (AMD EPYC, Intel Xeon)."]}